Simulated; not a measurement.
{"formula": "NaAc2US6", "space_group": "R3", "property": "effective masses", "method": {"name": "r²SCAN+rVV10 without spin–orbit coupling or phonons, as the bare bands' conductivity masses, averaged over each edge's carriers at 300 K", "program": "The DFT code and BoltzTraP2 26.3.1"}, "notes": ["A carrier's mass is the harmonic mean over directions.", "The distance to the next band is the least at one k-point, among the states within 0.1 eV of the edge.", "The moments are held in their order, which a real crystal may have lost at 300 K. Another order, even of nearly the same energy, can halve or double a heavy mass.", "Values are capped at 50 mₑ. A heavier mass is only rough, and the interpolation's noise can make it far too light.", "In reality an actinide's 5f bands are much changed by spin–orbit coupling and by correlation, which are left out, so the figures for any edge that is made of them are only a rough guide.", "The remaining notes are on the crystal's structure and ground state.", "A partly filled 5f shell has several states in r²SCAN, and a calculation can end in one that is up to 0.1 eV per atom above the lowest, with another gap and another ranking of the magnetic orders.", "The ground state's moments on uranium are the spins alone, without the orbital moments that spin–orbit coupling brings. The real moments on uranium, and their order, may be quite different, or they may vanish.", "r²SCAN puts the filled 5f levels of uranium too high and the empty ones too low, so the real gap may be much wider than r²SCAN's.", "With spin–orbit coupling a gap in r²SCAN+rVV10 is usually too narrow, so it needn't be nearer the real one than the gap without.", "r²SCAN+rVV10 can choose the wrong magnetic order, or give one to a crystal that really has none."], "caution": "Some of these results are doubtful; see the notes after them.", "structure": {"cell": {"a": 7.271, "c": 17.701}, "sites": [["Na", "3a", 0, 0, 0], ["Ac", "3a", 0, 0, 0.221], ["Ac", "3a", 0, 0, 0.7297], ["U", "3a", 0, 0, 0.5079], ["S", "9b", 0.0393, 0.7397, 0.5986], ["S", "9b", 0.0637, 0.33, 0.0993]], "relaxed_in": "r²SCAN+rVV10", "starting_structure": "a calculated one from the Alexandria database"}, "values": {"electron_mass_mₑ": 13, "electron_masses_by_direction_mₑ": {"in the ab plane": 8.5, "along c": "over 50"}, "electron_density_of_states_mass_mₑ": 12, "effective_density_of_conduction_states_at_300_K_per_cm3": 1.1e+21, "distance_to_the_next_conduction_band_of_its_spin_eV": 0.02, "hole_mass_mₑ": "over 50", "hole_masses_by_direction_mₑ": {"in the ab plane": "over 50", "along c": "over 50"}, "hole_density_of_states_mass_mₑ": 26, "effective_density_of_valence_states_at_300_K_per_cm3": 3.4e+21, "distance_to_the_next_valence_band_of_its_spin_eV": 0.65}, "ground_state": {"method": "r²SCAN+rVV10", "program": "dft", "energy_above_hull_meV_per_atom": 90, "magnetic_order": "antiferromagnetic"}, "notes_on_the_results": {"notes": ["Electrons: 8.47 mₑ in the ab plane and 260 along c, with a harmonic mean of 12.5. Their density-of-states mass, with all bands and valleys, is 12.2 mₑ. At the edge's own wavevector, the next band of its spin lies 0.13 eV higher. Among the states within 0.1 eV of the edge, that vertical distance falls to about 0.02 eV.", "Holes: 3200 mₑ in the ab plane and 4000 along c, with a harmonic mean of 3400. Their density-of-states mass, with all bands and valleys, is 26.2 mₑ. At the edge's own wavevector, the next band of its spin lies 0.68 eV lower. Among the states within 0.1 eV of the edge, that vertical distance falls to about 0.65 eV.", "The gap of these bands, 1.50 eV, is well under HSE06's, 2.95, so their edges may be other states than the real ones, or have other shapes.", "The magnetic cell is twice as large as the crystal's primitive cell. That folds the bands, so the next band can be the same one, brought from another wavevector.", "The remaining notes are on the crystal's structure and ground state.", "The spins lie 7.2 Å or more apart and hardly couple, so they would be paramagnetic at all but the lowest temperatures."], "on_the_method": {"known_error": "We have no test on magnets or on bands as narrow as its electrons' and holes', whose masses depend strongly on the functional, and whose real carriers often hop as small polarons."}}, "run_times": {"this_property": ["r²SCAN+rVV10 single point with band energies, 5 runs (20 atoms, 81 k-points, spin-polarised): from 57 s (bands at 1 k-point) to 16 min (bands at 320 k-points) on 16 vCPUs, summing to 36 min.", "BoltzTraP2, band interpolation and Boltzmann transport (20 atoms, 20 bands, 111 irreducible k-points): 4 s on 4 vCPUs (AMD EPYC).", "Together these used 9.6 vCPU-hours."]}}